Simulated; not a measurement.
{"material": "amorphous TiO₂ on InGaAs₂", "family": "amorphous insulators on silicon, germanium and other cubic channels", "design": {"channel": "InGaAs2", "host": "Ti", "guest": null, "share": 0.5, "nitrogen": 0}, "what": "one periodic stack of amorphous TiO₂ and InGaAs₂(001), with two interfaces", "formula": "Ga24In24Ti48As40O108", "method": "A stack is periodic, with two abrupt interfaces on InGaAs₂(001), and has no native oxide, interlayer, hydrogen or fixed charge. Both of the channel's faces end in Ga and In. The insulator has just enough extra anions to take the electrons of the faces' cut bonds. The channel is an unstrained, ordered cell of eight atoms, and not a random alloy. The insulator was melted and quenched between the faces by the learned potential PET-MAD, with every mass set to 25 u, under restraints that keep the channel whole, its back bonds free of anions, the anions apart and the film unpolarised. Then r²SCAN relaxed it for up to about eight steps at one k-point, with the channel's inner planes held, and lined up the two sides by the potentials at their atoms. The insulator's edges are medians over 6 cells of the glass alone, which PET-MAD quenched and r²SCAN relaxed. They are from PBE0 with 1/ε∞ of exact exchange, in one snapshot of PET-MAD's zero-point and 300 K vibrations. The channel's edges are HSE06's at r²SCAN's lattice, with the valence edge raised as spin–orbit coupling raises r²SCAN's. The code is our DFT code, but for the channel's lattice and spin–orbit shift and the glass's ε∞, which are VASP's.", "check_against_measurements": {"summary": "This method failed its check, against internal photoemission from one group on 12 channels and photoemission from seven groups on silicon. Between channels, a change in the insulator's conduction edge over the channel's valence edge was 0.68 eV off (root mean square), where 0.5 was allowed and predicting no change gives 0.70. A change of insulator was 0.69 eV off for electrons, against 0.64, and 0.87 for holes, against 0.92. Without silica, both were about twice as far off as predicting no change. Against internal photoemission, the conduction edges of insulators other than silica lay 0.5 eV too low on silicon, on average, and 0.5 eV too high on germanium. Barriers for holes were 0.7 eV too high on average, and Al₂O₃'s and HfO₂'s on silicon 0.9 to 2.3 eV too high. Nine of the alloy channels weren't compared, SiGe among them. The channel's gap, which the barrier for electrons subtracts, is unchecked, as are the density, the permittivity and the bonds.", "properties": {}}, "caveats": ["The potential feels no long-range field, and it sets where the ions near the interface end up, and so the interface's dipole. Melting eight pairs again in r²SCAN moved their mean barriers by up to 0.7 eV, and the standard errors leave that out.", "A stack has a gap if r²SCAN gives it over 0.3 eV at its one k-point. The others are averaged in, and the mean is unsound if they are the majority.", "By our own rule, a cell is partly crystallised if its cations' strongest Bragg peak is over half a perfect crystal's. Glassy ones have 0.15 to 0.4 of it, and some lie between.", "The hybrid's gaps of these glasses can miss those of real films by about 2 eV either way. Silica's is 9.9 eV against a measured 8.9 (Afanas'ev and Stesmans, 2000)."], "this_stack": {"electron_barrier_ev": 1.447, "hole_barrier_ev": 2.693, "r2scan_gap_at_one_k_point_ev": 1.404}, "mean_of_all_stacks": {"electron_barrier_ev": 1.386, "hole_barrier_ev": 2.753, "percent_with_a_gap": 100.0}, "partly_crystallised": false, "strongest_bragg_peak_of_the_cations": 0.21, "mean_atom_of_the_channel_faces": {"bonds_to_insulator_anions": 2.25, "bonds_to_insulator_cations": 0.25, "bonds_along_the_face": 0.0, "share_with_under_four_bonds": 0.0}, "largest_force_left_ev_angstrom": 0.171, "quench_ps": 13.8, "structure_from_learned_potential": {"lattice_angstrom": [[11.782, 0.0, 0.0], [0.0, 11.782, 0.0], [0.0, 0.0, 32.005]], "sites_fractional": [["Ga", 0.9847, 0.9956, 0.4632], ["In", 0.2034, 0.215, 0.467], ["Ga", 0.0167, 0.5195, 0.4584], ["In", 0.2361, 0.7337, 0.4525], ["Ga", 0.5249, 0.0285, 0.4547], ["In", 0.7351, 0.2357, 0.454], ["Ga", 0.5082, 0.526, 0.4534], ["In", 0.7339, 0.7331, 0.4659], ["As", 0.1186, 0.3735, 0.4155], ["As", 0.3777, 0.1359, 0.4169], ["As", 0.108, 0.8807, 0.4133], ["As", 0.3865, 0.6342, 0.4074], ["As", 0.6083, 0.3784, 0.4137], ["As", 0.8911, 0.1314, 0.4123], ["As", 0.6259, 0.8767, 0.4156], ["As", 0.882, 0.631, 0.416], ["Ga", 0.0027, 0.257, 0.3674], ["In", 0.2529, 0.0029, 0.3691], ["Ga", 0.998, 0.7519, 0.368], ["In", 0.2491, 0.4952, 0.3672], ["Ga", 0.4928, 0.2515, 0.3682], ["In", 0.7557, 0.0029, 0.3681], ["Ga", 0.5083, 0.7617, 0.3667], ["In", 0.7519, 0.5016, 0.3688], ["As", 0.1151, 0.125, 0.3221], ["As", 0.385, 0.375, 0.3221], ["As", 0.1151, 0.625, 0.3221], ["As", 0.385, 0.875, 0.3221], ["As", 0.6151, 0.125, 0.3221], ["As", 0.885, 0.375, 0.3221], ["As", 0.6151, 0.625, 0.3221], ["As", 0.885, 0.875, 0.3221], ["Ga", 0.0, 0.0, 0.2761], ["In", 0.25, 0.25, 0.2761], ["Ga", 0.0, 0.5, 0.2761], ["In", 0.25, 0.75, 0.2761], ["Ga", 0.5, 0.0, 0.2761], ["In", 0.75, 0.25, 0.2761], ["Ga", 0.5, 0.5, 0.2761], ["In", 0.75, 0.75, 0.2761], ["As", 0.1151, 0.375, 0.2301], ["As", 0.385, 0.125, 0.2301], ["As", 0.1151, 0.875, 0.2301], ["As", 0.385, 0.625, 0.2301], ["As", 0.6151, 0.375, 0.2301], ["As", 0.885, 0.125, 0.2301], ["As", 0.6151, 0.875, 0.2301], ["As", 0.885, 0.625, 0.2301], ["Ga", 0.0, 0.25, 0.1841], ["In", 0.25, 0.0, 0.1841], ["Ga", 0.0, 0.75, 0.1841], ["In", 0.25, 0.5, 0.1841], ["Ga", 0.5, 0.25, 0.1841], ["In", 0.75, 0.0, 0.1841], ["Ga", 0.5, 0.75, 0.1841], ["In", 0.75, 0.5, 0.1841], ["As", 0.1151, 0.125, 0.138], ["As", 0.385, 0.375, 0.138], ["As", 0.1151, 0.625, 0.138], ["As", 0.385, 0.875, 0.138], ["As", 0.6151, 0.125, 0.138], ["As", 0.885, 0.375, 0.138], ["As", 0.6151, 0.625, 0.138], ["As", 0.885, 0.875, 0.138], ["Ga", 0.0088, 0.9883, 0.0931], ["In", 0.2552, 0.2441, 0.0929], ["Ga", 0.0001, 0.505, 0.0877], ["In", 0.2512, 0.7475, 0.0888], ["Ga", 0.502, 0.9869, 0.0921], ["In", 0.7586, 0.2446, 0.0937], ["Ga", 0.5074, 0.4962, 0.0937], ["In", 0.7628, 0.734, 0.0884], ["As", 0.1374, 0.3795, 0.0444], ["As", 0.3824, 0.1095, 0.0483], ["As", 0.118, 0.8759, 0.0413], ["As", 0.3934, 0.6086, 0.0451], ["As", 0.6301, 0.376, 0.0491], ["As", 0.8952, 0.1146, 0.0506], ["As", 0.6168, 0.857, 0.0455], ["As", 0.8914, 0.6162, 0.0342], ["Ga", 0.0198, 0.2415, 0.0093], ["In", 0.2344, 0.0258, 0.9929], ["Ga", 0.9964, 0.7776, 0.9857], ["In", 0.3128, 0.4466, 0.9958], ["Ga", 0.5186, 0.2334, 0.0141], ["In", 0.7218, 0.0268, 0.0111], ["Ga", 0.5303, 0.7046, 0.9986], ["In", 0.7638, 0.4587, 0.9885], ["O", 0.3472, 0.5236, 0.9362], ["Ti", 0.3225, 0.9911, 0.6957], ["O", 0.1208, 0.5189, 0.778], ["O", 0.7465, 0.7646, 0.8514], ["Ti", 0.6177, 0.0403, 0.9121], ["Ti", 0.0445, 0.9314, 0.7136], ["O", 0.4128, 0.5278, 0.4998], ["O", 0.6316, 0.2699, 0.8338], ["O", 0.8597, 0.8093, 0.9593], ["O", 0.8746, 0.8165, 0.5934], ["O", 0.9607, 0.9631, 0.8809], ["Ti", 0.2538, 0.4707, 0.8869], ["O", 0.1079, 0.1192, 0.5894], ["O", 0.5525, 0.1629, 0.571], ["O", 0.281, 0.3266, 0.9132], ["Ti", 0.1057, 0.0136, 0.546], ["O", 0.3995, 0.2017, 0.8594], ["Ti", 0.0815, 0.6525, 0.8982], ["Ti", 0.7116, 0.2099, 0.6475], ["Ti", 0.9741, 0.4812, 0.7719], ["O", 0.8354, 0.3142, 0.6585], ["Ti", 0.0014, 0.2639, 0.8467], ["O", 0.7527, 0.3577, 0.9288], ["O", 0.0277, 0.9301, 0.9541], ["Ti", 0.8336, 0.9175, 0.5417], ["O", 0.984, 0.091, 0.7262], ["Ti", 0.6949, 0.9024, 0.829], ["O", 0.3767, 0.8356, 0.8644], ["O", 0.6148, 0.1429, 0.9861], ["O", 0.0805, 0.0987, 0.4924], ["Ti", 0.5347, 0.158, 0.8223], ["Ti", 0.2984, 0.2742, 0.8244], ["O", 0.7241, 0.4978, 0.8597], ["O", 0.0272, 0.316, 0.73], ["O", 0.0433, 0.6647, 0.5738], ["O", 0.8194, 0.6187, 0.6326], ["Ti", 0.8768, 0.2459, 0.9312], ["Ti", 0.7412, 0.8177, 0.7309], ["O", 0.4906, 0.9654, 0.9269], ["O", 0.8054, 0.9891, 0.8045], ["O", 0.6253, 0.7469, 0.7044], ["O", 0.1087, 0.7968, 0.7278], ["O", 0.6264, 0.1176, 0.4849], ["O", 0.7067, 0.9592, 0.9516], ["Ti", 0.4959, 0.5624, 0.9234], ["O", 0.0995, 0.6383, 0.4846], ["O", 0.346, 0.4112, 0.7396], ["O", 0.9263, 0.4895, 0.7133], ["O", 0.6977, 0.9607, 0.7094], ["Ti", 0.2739, 0.5303, 0.7665], ["O", 0.3029, 0.4289, 0.8307], ["Ti", 0.3713, 0.6899, 0.8455], ["O", 0.4392, 0.9653, 0.5779], ["O", 0.4102, 0.5796, 0.5761], ["O", 0.2697, 0.3305, 0.5077], ["O", 0.4244, 0.9488, 0.4855], ["O", 0.1111, 0.4866, 0.8955], ["O", 0.2239, 0.2285, 0.6919], ["Ti", 0.6638, 0.3677, 0.8795], ["Ti", 0.2053, 0.168, 0.6337], ["O", 0.4777, 0.7715, 0.5321], ["O", 0.2177, 0.2258, 0.7715], ["O", 0.9335, 0.6329, 0.8816], ["Ti", 0.3332, 0.4357, 0.5381], ["Ti", 0.8307, 0.0579, 0.7067], ["O", 0.0437, 0.9228, 0.6574], ["Ti", 0.0139, 0.8153, 0.6167], ["O", 0.8902, 0.9078, 0.7236], ["O", 0.5774, 0.0152, 0.8489], ["O", 0.1119, 0.7963, 0.8774], ["O", 0.7108, 0.1693, 0.7077], ["O", 0.0284, 0.8779, 0.5099], ["O", 0.451, 0.7338, 0.9486], ["O", 0.8426, 0.7015, 0.7147], ["O", 0.5294, 0.4161, 0.9019], ["O", 0.6104, 0.6123, 0.4845], ["O", 0.2049, 0.477, 0.5728], ["Ti", 0.3795, 0.5595, 0.6308], ["Ti", 0.1974, 0.723, 0.6894], ["Ti", 0.9706, 0.3552, 0.6749], ["O", 0.2533, 0.9052, 0.9421], ["Ti", 0.9082, 0.6156, 0.6778], ["O", 0.7559, 0.2822, 0.5173], ["O", 0.4218, 0.138, 0.7077], ["O", 0.5751, 0.0902, 0.771], ["O", 0.6432, 0.6402, 0.573], ["Ti", 0.792, 0.6548, 0.5771], ["O", 0.3282, 0.1351, 0.9404], ["O", 0.1265, 0.1673, 0.9737], ["O", 0.2489, 0.0039, 0.5348], ["O", 0.8516, 0.2103, 0.8699], ["O", 0.1617, 0.2574, 0.8517], ["O", 0.1898, 0.0173, 0.7256], ["O", 0.1183, 0.8655, 0.579], ["Ti", 0.8801, 0.0595, 0.8467], ["Ti", 0.1738, 0.1987, 0.9165], ["O", 0.5731, 0.8519, 0.63], ["O", 0.4326, 0.3199, 0.9757], ["O", 0.0417, 0.6959, 0.6568], ["O", 0.6672, 0.8281, 0.7803], ["O", 0.3109, 0.8287, 0.683], ["O", 0.2767, 0.0346, 0.6456], ["O", 0.2528, 0.7784, 0.5171], ["O", 0.9074, 0.3229, 0.9815], ["Ti", 0.1102, 0.9261, 0.9066], ["O", 0.9561, 0.3729, 0.8119], ["Ti", 0.1169, 0.5563, 0.6072], ["O", 0.2511, 0.6308, 0.8732], ["O", 0.3552, 0.6432, 0.792], ["O", 0.4607, 0.3658, 0.5586], ["Ti", 0.8737, 0.3771, 0.5377], ["O", 0.5728, 0.1893, 0.9084], ["O", 0.9323, 0.0286, 0.5667], ["O", 0.8842, 0.5881, 0.7967], ["O", 0.0244, 0.4691, 0.6396], ["O", 0.8359, 0.5184, 0.5555], ["O", 0.0426, 0.2228, 0.6505], ["O", 0.7971, 0.7618, 0.5256], ["O", 0.4927, 0.6283, 0.8721], ["O", 0.8679, 0.104, 0.9485], ["O", 0.6018, 0.5822, 0.9672], ["O", 0.9555, 0.2867, 0.5727], ["Ti", 0.5199, 0.6335, 0.5377], ["O", 0.4765, 0.9361, 0.7068], ["Ti", 0.1028, 0.7535, 0.5298], ["Ti", 0.4218, 0.2406, 0.9226], ["O", 0.0802, 0.68, 0.9523], ["O", 0.2335, 0.6258, 0.6367], ["Ti", 0.574, 0.9857, 0.6025], ["O", 0.2507, 0.6083, 0.7182], ["O", 0.3188, 0.2301, 0.6071], ["O", 0.9546, 0.4125, 0.4929], ["Ti", 0.4642, 0.2961, 0.6075], ["Ti", 0.8604, 0.9428, 0.9313], ["O", 0.5946, 0.0823, 0.6472], ["Ti", 0.9423, 0.158, 0.6045], ["Ti", 0.8156, 0.6246, 0.8469], ["O", 0.9939, 0.1332, 0.8176], ["O", 0.1637, 0.0664, 0.8904], ["Ti", 0.6773, 0.1495, 0.5443], ["O", 0.6035, 0.3074, 0.6355], ["O", 0.7575, 0.9879, 0.8822], ["O", 0.6937, 0.986, 0.5591], ["Ti", 0.3726, 0.8983, 0.5329], ["O", 0.4592, 0.6522, 0.662], ["O", 0.8548, 0.0826, 0.6531], ["O", 0.8426, 0.9701, 0.4889], ["Ti", 0.5738, 0.0688, 0.7158], ["Ti", 0.3895, 0.8568, 0.9206], ["O", 0.4051, 0.4121, 0.6406], ["Ti", 0.5062, 0.7953, 0.6763], ["O", 0.4227, 0.2373, 0.7851], ["Ti", 0.3442, 0.2587, 0.7349], ["Ti", 0.1095, 0.1883, 0.7304], ["O", 0.772, 0.1817, 0.5919], ["O", 0.0244, 0.2664, 0.9095]]}, "structure_after_r2scan": {"lattice_angstrom": [[11.782, 0.0, 0.0], [0.0, 11.782, 0.0], [0.0, 0.0, 32.005]], "sites_fractional": [["Ga", 0.9868, 0.996, 0.4639], ["In", 0.2015, 0.216, 0.4679], ["Ga", 0.0142, 0.5246, 0.459], ["In", 0.2334, 0.7343, 0.4548], ["Ga", 0.5217, 0.0339, 0.4556], ["In", 0.7394, 0.2425, 0.4527], ["Ga", 0.505, 0.5206, 0.4536], ["In", 0.7263, 0.7338, 0.466], ["As", 0.1156, 0.3753, 0.4167], ["As", 0.3746, 0.139, 0.417], ["As", 0.1078, 0.8794, 0.4142], ["As", 0.3834, 0.6347, 0.4093], ["As", 0.6073, 0.3784, 0.4127], ["As", 0.8936, 0.1331, 0.4128], ["As", 0.618, 0.8783, 0.4167], ["As", 0.8795, 0.635, 0.4165], ["Ga", 0.0032, 0.2575, 0.3672], ["In", 0.2523, 0.0022, 0.3694], ["Ga", 0.998, 0.7521, 0.368], ["In", 0.2485, 0.4949, 0.368], ["Ga", 0.493, 0.2505, 0.3675], ["In", 0.7547, 0.0019, 0.3694], ["Ga", 0.5059, 0.7603, 0.367], ["In", 0.7527, 0.5026, 0.3689], ["As", 0.1151, 0.125, 0.3221], ["As", 0.385, 0.375, 0.3221], ["As", 0.1151, 0.625, 0.3221], ["As", 0.385, 0.875, 0.3221], ["As", 0.6151, 0.125, 0.3221], ["As", 0.885, 0.375, 0.3221], ["As", 0.6151, 0.625, 0.3221], ["As", 0.885, 0.875, 0.3221], ["Ga", 0.0, 0.0, 0.2761], ["In", 0.25, 0.25, 0.2761], ["Ga", 0.0, 0.5, 0.2761], ["In", 0.25, 0.75, 0.2761], ["Ga", 0.5, 0.0, 0.2761], ["In", 0.75, 0.25, 0.2761], ["Ga", 0.5, 0.5, 0.2761], ["In", 0.75, 0.75, 0.2761], ["As", 0.1151, 0.375, 0.2301], ["As", 0.385, 0.125, 0.2301], ["As", 0.1151, 0.875, 0.2301], ["As", 0.385, 0.625, 0.2301], ["As", 0.6151, 0.375, 0.2301], ["As", 0.885, 0.125, 0.2301], ["As", 0.6151, 0.875, 0.2301], ["As", 0.885, 0.625, 0.2301], ["Ga", 0.0, 0.25, 0.1841], ["In", 0.25, 0.0, 0.1841], ["Ga", 0.0, 0.75, 0.1841], ["In", 0.25, 0.5, 0.1841], ["Ga", 0.5, 0.25, 0.1841], ["In", 0.75, 0.0, 0.1841], ["Ga", 0.5, 0.75, 0.1841], ["In", 0.75, 0.5, 0.1841], ["As", 0.1151, 0.125, 0.138], ["As", 0.385, 0.375, 0.138], ["As", 0.1151, 0.625, 0.138], ["As", 0.385, 0.875, 0.138], ["As", 0.6151, 0.125, 0.138], ["As", 0.885, 0.375, 0.138], ["As", 0.6151, 0.625, 0.138], ["As", 0.885, 0.875, 0.138], ["Ga", 0.0098, 0.9882, 0.0935], ["In", 0.2544, 0.2446, 0.093], ["Ga", 0.9999, 0.5046, 0.088], ["In", 0.2501, 0.7484, 0.0888], ["Ga", 0.5026, 0.9865, 0.0923], ["In", 0.7585, 0.2443, 0.0932], ["Ga", 0.5041, 0.5006, 0.0944], ["In", 0.7613, 0.7349, 0.0881], ["As", 0.1342, 0.3791, 0.0446], ["As", 0.3819, 0.1075, 0.0491], ["As", 0.117, 0.876, 0.0413], ["As", 0.3899, 0.6091, 0.0452], ["As", 0.6287, 0.3834, 0.052], ["As", 0.8938, 0.1103, 0.0512], ["As", 0.6142, 0.8559, 0.0445], ["As", 0.8892, 0.6145, 0.0344], ["Ga", 0.0161, 0.2374, 0.0109], ["In", 0.2354, 0.0244, 0.9932], ["Ga", 0.9891, 0.7777, 0.9875], ["In", 0.3124, 0.4422, 0.9977], ["Ga", 0.5201, 0.2362, 0.019], ["In", 0.7228, 0.0235, 0.01], ["Ga", 0.5297, 0.7008, 0.999], ["In", 0.7582, 0.4557, 0.9892], ["O", 0.3462, 0.5195, 0.9383], ["Ti", 0.2929, 0.9868, 0.6982], ["O", 0.113, 0.5139, 0.7799], ["O", 0.745, 0.7634, 0.8511], ["Ti", 0.6132, 0.0317, 0.9071], ["Ti", 0.0249, 0.9256, 0.7163], ["O", 0.4144, 0.5141, 0.5013], ["O", 0.6261, 0.2638, 0.8352], ["O", 0.8519, 0.8185, 0.9624], ["O", 0.8653, 0.82, 0.5929], ["O", 0.9646, 0.9629, 0.8788], ["Ti", 0.2506, 0.4663, 0.8897], ["O", 0.0986, 0.1289, 0.5922], ["O", 0.5454, 0.1485, 0.5659], ["O", 0.2837, 0.3216, 0.9156], ["Ti", 0.1016, 0.0196, 0.5499], ["O", 0.4021, 0.1929, 0.862], ["Ti", 0.076, 0.6468, 0.9002], ["Ti", 0.6947, 0.2144, 0.6477], ["Ti", 0.9667, 0.4755, 0.7745], ["O", 0.8146, 0.3189, 0.6649], ["Ti", 0.0002, 0.2622, 0.8492], ["O", 0.7523, 0.3548, 0.9269], ["O", 0.0265, 0.9239, 0.9528], ["Ti", 0.8309, 0.9198, 0.5399], ["O", 0.9572, 0.0855, 0.7268], ["Ti", 0.6939, 0.8995, 0.8275], ["O", 0.3728, 0.8258, 0.8644], ["O", 0.6366, 0.1645, 0.9955], ["O", 0.0827, 0.0965, 0.4947], ["Ti", 0.5266, 0.1563, 0.8204], ["Ti", 0.2985, 0.2702, 0.8291], ["O", 0.7161, 0.4989, 0.8599], ["O", 0.0008, 0.3071, 0.7377], ["O", 0.0347, 0.6674, 0.5757], ["O", 0.8009, 0.6243, 0.6337], ["Ti", 0.8733, 0.2419, 0.9328], ["Ti", 0.7279, 0.81, 0.7303], ["O", 0.487, 0.9598, 0.9261], ["O", 0.8049, 0.985, 0.8021], ["O", 0.6183, 0.7331, 0.7017], ["O", 0.0709, 0.7845, 0.7319], ["O", 0.6295, 0.1239, 0.4821], ["O", 0.7025, 0.967, 0.9489], ["Ti", 0.494, 0.5571, 0.9245], ["O", 0.0965, 0.6413, 0.487], ["O", 0.3236, 0.4013, 0.7395], ["O", 0.9181, 0.4885, 0.7168], ["O", 0.6698, 0.9499, 0.7061], ["Ti", 0.2636, 0.5279, 0.7651], ["O", 0.3025, 0.4243, 0.8345], ["Ti", 0.3664, 0.6798, 0.8459], ["O", 0.4353, 0.943, 0.5864], ["O", 0.3874, 0.5905, 0.5722], ["O", 0.2601, 0.3279, 0.5117], ["O", 0.4301, 0.9755, 0.4954], ["O", 0.1082, 0.4828, 0.9009], ["O", 0.1826, 0.2138, 0.7039], ["Ti", 0.6599, 0.3669, 0.8794], ["Ti", 0.177, 0.1785, 0.6425], ["O", 0.4675, 0.7722, 0.5258], ["O", 0.206, 0.2177, 0.7811], ["O", 0.9269, 0.628, 0.8836], ["Ti", 0.3207, 0.4368, 0.5409], ["Ti", 0.8077, 0.0503, 0.704], ["O", 0.0252, 0.9171, 0.6602], ["Ti", 0.0009, 0.8135, 0.6174], ["O", 0.8651, 0.9035, 0.7224], ["O", 0.5755, 0.0097, 0.8467], ["O", 0.1093, 0.7895, 0.8784], ["O", 0.692, 0.1622, 0.7076], ["O", 0.0212, 0.8814, 0.5123], ["O", 0.4513, 0.7286, 0.9488], ["O", 0.8306, 0.6933, 0.7177], ["O", 0.5274, 0.4087, 0.9041], ["O", 0.6057, 0.6096, 0.4845], ["O", 0.1896, 0.477, 0.5756], ["Ti", 0.3658, 0.6058, 0.6274], ["Ti", 0.1645, 0.72, 0.6929], ["Ti", 0.9519, 0.3539, 0.6804], ["O", 0.2527, 0.8999, 0.9426], ["Ti", 0.8904, 0.6106, 0.6786], ["O", 0.7494, 0.2912, 0.5163], ["O", 0.3975, 0.1339, 0.7116], ["O", 0.5597, 0.084, 0.7692], ["O", 0.6245, 0.6421, 0.5735], ["Ti", 0.7738, 0.6615, 0.5779], ["O", 0.3272, 0.1308, 0.9435], ["O", 0.1245, 0.1663, 0.9755], ["O", 0.2469, 0.0077, 0.5428], ["O", 0.856, 0.1973, 0.8694], ["O", 0.158, 0.2592, 0.8571], ["O", 0.1624, 0.0081, 0.7333], ["O", 0.1079, 0.8687, 0.5815], ["Ti", 0.8848, 0.0541, 0.8434], ["Ti", 0.1721, 0.197, 0.9188], ["O", 0.6248, 0.8714, 0.6253], ["O", 0.4334, 0.316, 0.9783], ["O", 0.0202, 0.6913, 0.6581], ["O", 0.6575, 0.8239, 0.7801], ["O", 0.2569, 0.8375, 0.6872], ["O", 0.2462, 0.0421, 0.6501], ["O", 0.2461, 0.7875, 0.5187], ["O", 0.9008, 0.3173, 0.9828], ["Ti", 0.1114, 0.9207, 0.9066], ["O", 0.9509, 0.3785, 0.8197], ["Ti", 0.0994, 0.5544, 0.6092], ["O", 0.247, 0.6249, 0.8753], ["O", 0.3488, 0.6349, 0.7924], ["O", 0.4321, 0.365, 0.5701], ["Ti", 0.8631, 0.3865, 0.5375], ["O", 0.573, 0.178, 0.9134], ["O", 0.9245, 0.0363, 0.5666], ["O", 0.8799, 0.5866, 0.7978], ["O", 0.0069, 0.4688, 0.6436], ["O", 0.8228, 0.5272, 0.5565], ["O", 0.0189, 0.2298, 0.6511], ["O", 0.784, 0.7652, 0.5263], ["O", 0.4878, 0.6187, 0.8727], ["O", 0.8726, 0.0978, 0.9499], ["O", 0.6016, 0.5773, 0.968], ["O", 0.9419, 0.2941, 0.5728], ["Ti", 0.5087, 0.635, 0.535], ["O", 0.4537, 0.9357, 0.6986], ["Ti", 0.0971, 0.7583, 0.5319], ["Ti", 0.4232, 0.2352, 0.9263], ["O", 0.0716, 0.6789, 0.9536], ["O", 0.2132, 0.6366, 0.6369], ["Ti", 0.5722, 0.9997, 0.5992], ["O", 0.2395, 0.6084, 0.7184], ["O", 0.2964, 0.2647, 0.6314], ["O", 0.9479, 0.4214, 0.494], ["Ti", 0.435, 0.3373, 0.6246], ["Ti", 0.8592, 0.9449, 0.9298], ["O", 0.5783, 0.0899, 0.6467], ["Ti", 0.9281, 0.1642, 0.6034], ["Ti", 0.8115, 0.6223, 0.8476], ["O", 0.9967, 0.1397, 0.8115], ["O", 0.1639, 0.0654, 0.8926], ["Ti", 0.6718, 0.1524, 0.541], ["O", 0.5803, 0.3126, 0.6423], ["O", 0.7609, 0.9838, 0.8793], ["O", 0.6946, 0.9935, 0.5552], ["Ti", 0.3691, 0.9033, 0.5366], ["O", 0.4401, 0.7253, 0.6457], ["O", 0.8373, 0.0841, 0.6516], ["O", 0.8413, 0.9694, 0.487], ["Ti", 0.5519, 0.0675, 0.7135], ["Ti", 0.3871, 0.8496, 0.9204], ["O", 0.4065, 0.4709, 0.6493], ["Ti", 0.5394, 0.8243, 0.6689], ["O", 0.4132, 0.2372, 0.7874], ["Ti", 0.3142, 0.2486, 0.7387], ["Ti", 0.074, 0.175, 0.7478], ["O", 0.7561, 0.1937, 0.5932], ["O", 0.019, 0.2644, 0.912]]}, "definitions": "The barrier for holes is the channel's valence edge less the insulator's, and that for electrons is the insulator's conduction edge less the channel's. By our own rule, the glass's valence edge passes over one filled level for every 20 anions, which in oxides usually puts it 0.2 to 0.7 eV under the highest, and with nitrogen can put it further. Its conduction edge passes over up to as many empty levels that are spread over fewer than ten atoms.", "run_times": ["r²SCAN and HSE06 on the channel's crystal in our DFT code (8 atoms): 279 s on 16 vCPUs (AMD EPYC).", "melt, quench and vibrations of the glass with PET-MAD, 6 runs (105 atoms): 1,273 to 3,228 s each on 4 vCPUs (AMD EPYC, Intel Xeon).", "r²SCAN relaxation of the glass in our DFT code, 6 runs (105 atoms): 143 to 1,404 s each on 16 vCPUs (AMD EPYC, Intel Xeon).", "levels of the glass in our DFT code, once with HSE06 and twice with dielectric-dependent PBE0, 6 runs (105 atoms): 282 to 732 s each on 16 vCPUs (AMD EPYC).", "melt and quench of the insulator on the channel with PET-MAD, 10 runs (244 atoms): 633 to 1,778 s each on 16 vCPUs (AMD EPYC, Intel Xeon).", "r²SCAN relaxation of the stack in our DFT code, 10 runs (244 atoms): 227 to 1,178 s each on 16 vCPUs (AMD EPYC, Intel Xeon)."]}